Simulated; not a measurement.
{"material": "amorphous SiO₂/largely crystalline HfO₂ with an oxide layer of 50% Al and 50% W", "family": "dipole layers between amorphous silica and largely crystalline hafnia", "design": {"dopant": "Al", "codopant": "W", "share": 50}, "added_cations_1e14_per_cm2": {"Al": 3.63, "W": 3.63}, "method": "Learned potentials made this structure. NEP89 quenched the two films, and PET-MAD relaxed them, and then, with every mass set to 25 u, melted the middle of the stack at 5000 K, held it at 3200 K for 4.5 ps, cooled it to 1400 K in 9 ps and then to 100 K, and relaxed it. r²SCAN at 500 eV (PAW, Γ point, dipole correction) then relaxed it for up to 12 steps, towards 0.12 eV/Å. Atoms tagged 0 stayed where the potentials put them, and those tagged 2 moved as one body. The undoped stacks' and crystalline oxides' values were calculated beforehand in the DFT code, with the same PAW files. A threshold shift is the vacuum step of a blank, which is the same stack with a layer of HfO₂, less this stack's.", "check_against_measurements": "This method missed its check: for six elements, differences between mean shifts were 0.32 V off, where 0.25 was allowed and predicting no change gives 0.44. That supports a large change's direction, and not its size. The other quantities are unchecked. Measured with Al alone, in other stacks: +40 mV for each 10¹⁴/cm² (Suarez-Segovia et al., IEEE Electron Device Letters), and +0.12 V for 0.56 nm of its oxide (Zheng et al., IEEE Transactions on Electron Devices, 2022). No measured shift was compared for W.", "limits": "There is no silicon channel, gate metal or fixed charge, and the layer was put at the interface by hand. The potentials have no explicit long-range electrostatics. PET-MAD's energies favour large dipoles more than r²SCAN's do, so it probably exaggerates differences between layers. The slab's free faces can set its gap. The melt's height is fixed by an assumed volume for each oxide, which the added thickness mostly repeats.", "note": "This is one small glass. Its step scatters from glass to glass by 0.6 to 1.2 V, depending on the layer, so only the mean of many is a prediction. A state's shares are as the DFT code divides it among the atoms, and another division would give other shares.", "zero_of_the_shifts": "The blank only adds HfO₂ to HfO₂, which should shift nothing, yet its vacuum step lies 0.26 ± 0.05 V from that of the stack with no layer, for an unknown cause. So the zero of these shifts is unsure by about that much, and those from the blank were mostly more negative than the measured ones.", "threshold_shift_of_all_cells_V": {"mean": 0.095, "standard_error": 0.073, "cells": 124, "mean_from_the_stack_with_no_layer": 0.362}, "r2SCAN": {"vacuum_step_hafnia_less_silica_eV": -1.314, "slab_gap_eV": 3.213, "highest_filled_state_shares": {"Si": 0.0, "O": 0.95, "Hf": 0.05, "Al": 0.0, "W": 0.0}, "lowest_empty_state_shares": {"Si": 0.01, "O": 0.39, "Hf": 0.03, "Al": 0.01, "W": 0.57}, "threshold_shift_V": -0.166, "largest_force_left_eV_per_angstrom": 0.111, "dopants": {"Al": {"effective_coordination_number": 4.0, "oxygen_bond_angstrom": 1.779, "share_of_its_oxygens_on_Si": 0.31, "share_of_its_oxygens_on_Hf": 0.44}, "W": {"effective_coordination_number": 4.23, "oxygen_bond_angstrom": 1.813, "share_of_its_oxygens_on_Si": 0.12, "share_of_its_oxygens_on_Hf": 0.59}}, "Si_O_Si_bridges": 45, "oxygens_on_one_Si": 6, "O_O_bonds": 0}, "structure_from_the_learned_potentials": {"cell_angstrom": [10.5, 10.5, 30.0], "elements": "Si O Si O O O O O O Si O O Si O O O Si O O O Si O O O Si O O O O O Si O Si Si Si Si Si Si O O O O O Si Si O O O Si O O Si O Si Si O O Si O Si O O O O Si O O O O O Si O O Hf O O O O O O O O Hf Hf O Hf O O Hf O O O O O O O O O Hf Hf Hf Hf Hf Hf Hf O Hf O O O O O Hf Hf Hf Hf O O O Hf O O O Hf O O O Hf O O O O O Hf Hf O O O O Hf O Hf O O Al Al O O W Al O O O O O O O O O W W O O O Al W O O O O", "tags": "00101001100001000111111100000101000011100011011011010110011001000110111021122122111211212121211222121211122111121121221122221122221212211212122111111111111111111111111111", "positions_angstrom": [[4.132, 8.754, 6.118], [2.688, 8.373, 5.416], [9.076, 0.027, 12.549], [7.721, 10.191, 6.48], [8.251, 9.172, 12.185], [3.812, 10.216, 6.726], [1.936, 1.716, 6.237], [3.935, 3.139, 10.285], [4.302, 9.014, 12.306], [5.612, 3.394, 6.83], [0.353, 2.418, 8.326], [10.269, 0.332, 6.833], [8.254, 7.881, 8.654], [9.539, 2.956, 10.483], [8.756, 3.938, 8.089], [3.432, 5.638, 8.537], [9.342, 2.672, 8.92], [1.588, 2.082, 10.599], [0.578, 5.227, 12.433], [6.308, 2.603, 11.246], [3.476, 7.779, 11.738], [5.832, 5.028, 10.649], [7.903, 1.13, 12.737], [1.328, 6.315, 10.109], [0.407, 1.832, 6.788], [3.043, 1.366, 8.506], [9.001, 9.326, 8.637], [4.945, 4.82, 6.407], [0.233, 7.231, 5.738], [9.695, 8.424, 17.083], [9.237, 6.753, 6.176], [3.461, 7.801, 10.116], [8.638, 3.799, 6.462], [2.546, 6.866, 9.161], [3.883, 5.871, 6.982], [1.753, 7.31, 6.264], [0.795, 6.588, 11.628], [6.472, 1.857, 12.722], [3.71, 0.574, 10.856], [9.83, 2.774, 5.961], [2.514, 5.866, 6.086], [5.71, 3.415, 8.434], [0.396, 2.692, 12.764], [1.095, 4.04, 13.381], [7.04, 8.724, 6.26], [4.531, 3.728, 16.306], [2.562, 0.176, 13.206], [8.46, 1.379, 8.442], [5.495, 3.521, 10.1], [10.028, 0.577, 11.331], [4.424, 7.41, 7.006], [8.284, 7.644, 11.668], [5.634, 8.903, 5.456], [5.855, 5.725, 12.124], [0.155, 2.07, 11.297], [9.16, 6.843, 7.799], [8.917, 5.226, 5.749], [3.055, 1.799, 10.048], [7.876, 7.45, 10.117], [3.354, 1.25, 6.938], [6.888, 8.104, 7.782], [9.847, 7.26, 11.729], [7.098, 3.296, 6.165], [4.581, 2.198, 6.426], [8.854, 0.055, 7.592], [1.648, 1.967, 14.91], [5.2, 0.889, 12.964], [1.863, 7.658, 7.883], [4.31, 6.469, 12.299], [5.559, 4.81, 13.405], [3.918, 0.092, 12.385], [8.114, 7.74, 5.514], [9.199, 1.476, 24.529], [6.883, 1.539, 19.158], [8.116, 4.925, 20.948], [6.39, 1.474, 24.579], [9.2, 4.979, 24.527], [6.781, 8.159, 17.103], [1.46, 3.225, 22.768], [3.955, 8.475, 24.53], [5.352, 8.333, 20.669], [0.123, 4.9, 20.661], [9.891, 0.032, 17.104], [10.494, 10.223, 24.156], [8.204, 3.231, 18.971], [4.387, 3.219, 20.521], [3.95, 1.481, 24.525], [5.748, 6.583, 18.912], [7.827, 1.476, 23.056], [5.441, 1.465, 20.675], [3.991, 6.724, 22.57], [1.913, 1.529, 17.281], [9.206, 8.477, 24.53], [5.726, 3.278, 18.952], [3.375, 5.833, 18.484], [3.947, 4.979, 24.531], [6.389, 4.974, 24.581], [3.985, 3.232, 22.57], [6.948, 4.929, 19.293], [5.244, 6.725, 24.156], [6.823, 8.256, 19.218], [2.578, 4.977, 23.054], [9.514, 3.191, 20.452], [9.65, 6.709, 20.459], [4.229, 6.596, 20.314], [6.71, 3.226, 22.767], [10.497, 6.726, 24.152], [0.44, 3.152, 18.832], [8.614, 0.171, 18.662], [8.101, 1.426, 20.893], [0.166, 1.445, 20.725], [9.236, 3.224, 22.573], [1.642, 4.862, 19.214], [1.727, 1.572, 19.393], [7.827, 4.976, 23.056], [4.42, 10.174, 20.462], [9.239, 10.224, 22.572], [1.14, 4.976, 24.578], [3.645, 6.073, 15.358], [9.535, 10.251, 20.487], [1.14, 1.474, 24.583], [6.396, 8.477, 24.582], [6.713, 10.225, 22.764], [5.239, 3.226, 24.154], [8.11, 8.603, 20.809], [0.809, 6.75, 19.123], [6.715, 6.727, 22.77], [5.247, 10.224, 24.154], [1.463, 10.226, 22.768], [3.99, 10.222, 22.573], [0.128, 8.548, 20.653], [9.24, 6.727, 22.57], [5.435, 4.981, 20.778], [2.582, 8.477, 23.056], [2.576, 1.476, 23.057], [2.922, 1.362, 21.0], [2.827, 5.08, 20.917], [1.466, 6.727, 22.762], [1.881, 4.351, 17.029], [10.49, 3.224, 24.156], [0.701, 10.165, 18.788], [7.831, 8.476, 23.057], [1.146, 8.474, 24.579], [2.844, 8.468, 20.574], [1.225, 0.335, 14.238], [1.453, 8.411, 19.394], [1.959, 7.549, 12.29], [2.689, 4.156, 13.436], [2.714, 10.101, 17.093], [3.918, 5.305, 13.86], [4.043, 10.076, 16.046], [10.117, 10.418, 13.769], [9.875, 2.053, 16.536], [6.59, 1.754, 16.975], [8.28, 6.634, 19.018], [0.422, 4.128, 14.897], [6.011, 10.144, 19.056], [2.947, 3.184, 19.185], [1.185, 10.061, 15.892], [8.203, 8.395, 16.055], [0.936, 2.912, 16.244], [7.112, 6.712, 12.323], [6.553, 2.648, 14.203], [8.334, 10.179, 15.772], [3.5, 5.2, 16.817], [6.208, 3.152, 15.961], [7.171, 4.443, 16.606], [2.489, 8.48, 17.815], [3.369, 0.25, 18.768], [8.317, 7.393, 14.665]]}, "structure_after_r2SCAN": {"cell_angstrom": [10.5, 10.5, 30.0], "elements": "Si O Si O O O O O O Si O O Si O O O Si O O O Si O O O Si O O O O O Si O Si Si Si Si Si Si O O O O O Si Si O O O Si O O Si O Si Si O O Si O Si O O O O Si O O O O O Si O O Hf O O O O O O O O Hf Hf O Hf O O Hf O O O O O O O O O Hf Hf Hf Hf Hf Hf Hf O Hf O O O O O Hf Hf Hf Hf O O O Hf O O O Hf O O O Hf O O O O O Hf Hf O O O O Hf O Hf O O Al Al O O W Al O O O O O O O O O W W O O O Al W O O O O", "tags": "00101001100001000111111100000101000011100011011011010110011001000110111021122122111211212121211222121211122111121121221122221122221212211212122111111111111111111111111111", "positions_angstrom": [[4.132, 8.754, 6.118], [2.688, 8.373, 5.416], [9.145, -0.04, 12.46], [7.721, 10.191, 6.48], [8.3, 9.105, 12.164], [3.812, 10.216, 6.726], [1.936, 1.716, 6.237], [3.978, 3.116, 10.311], [4.43, 8.936, 12.243], [5.612, 3.394, 6.83], [0.353, 2.418, 8.326], [10.269, 0.332, 6.833], [8.254, 7.881, 8.654], [9.571, 2.936, 10.479], [8.756, 3.938, 8.089], [3.432, 5.638, 8.537], [9.342, 2.672, 8.92], [1.649, 2.035, 10.618], [0.615, 5.236, 12.576], [6.382, 2.574, 11.188], [3.526, 7.727, 11.728], [5.891, 5.016, 10.551], [7.977, 1.066, 12.63], [1.376, 6.262, 10.147], [0.407, 1.832, 6.788], [3.043, 1.366, 8.506], [9.001, 9.326, 8.637], [4.945, 4.82, 6.407], [0.233, 7.231, 5.738], [9.987, 7.952, 16.83], [9.237, 6.753, 6.176], [3.47, 7.796, 10.108], [8.638, 3.799, 6.462], [2.546, 6.866, 9.161], [3.883, 5.871, 6.982], [1.753, 7.31, 6.264], [0.839, 6.538, 11.67], [6.562, 1.814, 12.649], [3.841, 0.531, 10.773], [9.83, 2.774, 5.961], [2.514, 5.866, 6.086], [5.71, 3.415, 8.434], [0.372, 2.653, 12.731], [1.098, 3.944, 13.413], [7.04, 8.724, 6.26], [4.753, 3.427, 16.206], [2.653, 0.057, 13.039], [8.46, 1.379, 8.442], [5.531, 3.496, 10.079], [10.082, 0.52, 11.235], [4.424, 7.41, 7.006], [8.319, 7.575, 11.66], [5.634, 8.903, 5.456], [5.887, 5.667, 12.038], [0.191, 2.025, 11.261], [9.16, 6.843, 7.799], [8.917, 5.226, 5.749], [3.113, 1.771, 10.049], [7.892, 7.423, 10.11], [3.354, 1.25, 6.938], [6.888, 8.104, 7.782], [9.885, 7.198, 11.677], [7.098, 3.296, 6.165], [4.581, 2.198, 6.426], [8.854, 0.055, 7.592], [1.758, 1.74, 14.794], [5.286, 0.854, 12.916], [1.863, 7.658, 7.883], [4.336, 6.381, 12.245], [5.594, 4.628, 13.214], [4.046, 0.018, 12.29], [8.114, 7.74, 5.514], [9.532, 0.974, 24.291], [7.166, 1.041, 18.933], [8.444, 4.431, 20.696], [6.722, 0.972, 24.341], [9.532, 4.476, 24.289], [7.084, 7.602, 16.86], [1.792, 2.723, 22.53], [4.288, 7.972, 24.292], [5.682, 7.869, 20.459], [0.437, 4.403, 20.43], [10.093, -0.416, 16.869], [10.827, 9.721, 23.918], [8.492, 2.713, 18.747], [4.7, 2.748, 20.288], [4.283, 0.979, 24.287], [6.057, 6.116, 18.702], [8.16, 0.974, 22.818], [5.746, 0.978, 20.434], [4.324, 6.222, 22.332], [2.184, 1.114, 17.065], [9.538, 7.975, 24.292], [6.007, 2.794, 18.702], [3.656, 5.455, 18.33], [4.28, 4.476, 24.293], [6.722, 4.472, 24.342], [4.317, 2.73, 22.332], [7.256, 4.455, 19.028], [5.577, 6.223, 23.918], [7.13, 7.784, 18.985], [2.911, 4.474, 22.816], [9.802, 2.711, 20.214], [9.954, 6.232, 20.224], [4.561, 6.133, 20.118], [7.043, 2.723, 22.529], [10.829, 6.223, 23.914], [0.725, 2.71, 18.499], [8.86, -0.352, 18.454], [8.411, 0.931, 20.661], [0.47, 0.986, 20.455], [9.569, 2.722, 22.335], [1.952, 4.418, 19.021], [2.04, 1.1, 19.154], [8.159, 4.474, 22.818], [4.709, 9.688, 20.205], [9.572, 9.722, 22.334], [1.473, 4.474, 24.339], [3.822, 5.835, 15.252], [9.852, 9.766, 20.25], [1.472, 0.972, 24.345], [6.729, 7.975, 24.344], [7.046, 9.722, 22.526], [5.572, 2.724, 23.916], [8.434, 8.104, 20.571], [1.081, 6.282, 18.885], [7.048, 6.224, 22.531], [5.58, 9.722, 23.916], [1.796, 9.724, 22.53], [4.322, 9.72, 22.335], [0.454, 8.075, 20.421], [9.572, 6.225, 22.332], [5.762, 4.491, 20.537], [2.915, 7.974, 22.818], [2.908, 0.974, 22.819], [3.236, 0.845, 20.754], [3.159, 4.592, 20.706], [1.798, 6.225, 22.524], [2.156, 3.994, 16.884], [10.823, 2.722, 23.918], [0.961, 9.699, 18.527], [8.164, 7.974, 22.819], [1.479, 7.972, 24.341], [3.16, 7.986, 20.29], [1.342, 0.14, 14.092], [1.745, 7.936, 19.128], [2.013, 7.517, 12.307], [2.699, 3.999, 13.387], [2.913, 9.677, 16.826], [3.98, 5.107, 13.731], [4.224, 9.662, 15.754], [10.21, 10.333, 13.654], [10.055, 1.593, 16.412], [6.809, 1.326, 16.751], [8.593, 6.154, 18.782], [0.481, 3.866, 14.961], [6.278, 9.652, 18.794], [3.226, 2.72, 18.988], [1.372, 9.703, 15.645], [8.497, 7.893, 15.815], [1.081, 2.572, 16.213], [7.108, 6.678, 12.295], [6.722, 2.584, 14.142], [8.531, 9.685, 15.578], [3.719, 4.889, 16.653], [6.433, 2.855, 15.942], [7.418, 4.112, 16.659], [2.696, 8.036, 17.506], [3.629, -0.238, 18.509], [8.669, 6.961, 14.374]]}, "run_times": ["melt and quench of 2 cells with the learned potential PET-MAD, 64 runs (170 atoms): 2,884 to 5,459 s each on 4 vCPUs (AMD EPYC).", "r²SCAN relaxation, 127 runs (170 atoms): 126 to 1,342 s each on 16 vCPUs (AMD EPYC, Intel Xeon).", "HSE06 single point, 4 runs (170 atoms): 478 to 1,537 s each on 16 vCPUs (AMD EPYC, Intel Xeon)."]}